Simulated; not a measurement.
{"formula": "FrCrMo2O8", "space_group": "P-3m1", "property": "magnetic ground state among collinear orders", "method": {"name": "r²SCAN+U (U = 1 eV on Cr and 2.7 eV on Mo)", "program": "dft", "known_error": "On oxides and halides with a U in our tests, it told rightly whether a magnet has a net moment or is an antiferromagnet in 158 of 184, missed measured ordered moments by 0.3 μB on average, and gave an order to 10 of 11 that really have none."}, "notes": ["The moments are spins alone, and a site's is that within a sphere whose radius is about 0.4 of its atom's shortest bond.", "The values with spin–orbit coupling rest on a further run, with no atom moved and the spins started along c. All the others leave it out.", "Nearly all the compounds of Fr from which the hull is built are copies of like elements' compounds, so a missing competing phase is likelier than usual.", "In our tests on oxides, the gap in r²SCAN with a U missed measured ones by 0.5 eV on average, and was about as often too wide as too narrow.", "The nearest spins form triangles, whose three spins can't all be opposed. So a non-collinear order, which this search leaves out, may be lower."], "caution": "Some of these results are doubtful; see the notes after them.", "values": {"magnetic_order": "antiferromagnetic", "kind_of_order_is_decided_in_this_method": true, "net_moment_μB_per_formula_unit": 0.0, "site_moments_μB": {"Cr": [2.37, -2.37]}, "with_spin_orbit": {"sizes_of_spin_moments_μB": {"Cr": 2.37}}, "without_it_on_the_same_k_points": {"sizes_of_spin_moments_μB": {"Cr": 2.37}}, "list_of_orders": [{"order": "the ground state's order (spins opposed in 2/3 of the Cr–Cr pairs at 5.69 Å and none at 8.28 Å)", "energy_meV_per_magnetic_atom": -2.2}, {"order": "spins opposed in 2/3 of the Cr–Cr pairs at 5.69 Å and all at 8.28 Å", "energy_meV_per_magnetic_atom": -2.1}, {"order": "parallel spins", "energy_meV_per_magnetic_atom": 0}, {"order": "spins opposed in none of the Cr–Cr pairs at 5.69 Å and all at 8.28 Å", "energy_meV_per_magnetic_atom": 0.0}]}, "structure": {"cell": {"a": 5.686, "c": 8.285}, "sites": [["Fr", "1a", 0, 0, 0], ["Cr", "1b", 0, 0, 0.5], ["Mo", "2d", "1/3", "2/3", 0.2967], ["O", "2d", "1/3", "2/3", 0.0884], ["O", "6i", 0.1614, 0.8386, 0.3617]], "relaxed_in": "r²SCAN+U (U = 1 eV on Cr and 2.7 eV on Mo)", "starting_structure": "a guess, made by putting other elements into another crystal's structure, with its cell estimated from like compounds, by learned potentials and a fit to DFT's volumes"}, "ground_state": {"method": "r²SCAN+U", "program": "dft", "energy_above_hull_meV_per_atom": 0}, "notes_on_the_results": {"notes": ["By their coarse meshes of k-points, the list's energies can be several meV off.", "Spins are opposed in 2/3 of the Cr–Cr pairs at 5.69 Å. The spins form alternating (100) layers, 4.9 Å apart.", "This is the lowest state found from five collinear starts. The list's distances and energies, per Cr, are from rougher runs with fewer k-points, on the structure relaxed from parallel spins. With the full k-points, and relaxed only where that promised a gain, this state lies 2.2 meV per Cr below parallel spins. Relaxing this order promised next to no gain, so its structure is the one to which the parallel start relaxed. The list leaves out the state without moments, which lies at +3066."]}}